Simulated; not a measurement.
{"formula": "Mn4Co8Ga3Ge", "space_group": "R-3m", "property": "magnetic ground state among collinear orders", "method": {"name": "r²SCAN", "program": "dft", "known_error": "On metals of V to Ni other than oxides and halides in our tests, it told rightly whether a magnet has a net moment or is an antiferromagnet in 82 of 96, made strong magnets' net moments 14% too large on average, and gave moments to 13 of 22 that have no magnetic order. Its competing phases and elements may have used any of our builds. Put on one zero, their energies agreed within 0.13 meV per atom in nine of ten, but about one magnetic run in fifty ended in another state."}, "notes": ["The moments are spins alone, and a site's is that within a sphere whose radius is about 0.4 of its atom's shortest bond.", "A label such as Mn1 counts that element's sites, in the structure's order.", "The polarisation is averaged over about 0.1 eV.", "Moments that are too large can reverse the polarisation's sign, as they do in iron.", "r²SCAN puts the magnetic metals Cr, Fe and Co too low in energy beside many of their compounds, so one that has been made can seem unstable, most of all where that element is among its competing phases.", "In our tests r²SCAN made most magnetic metals' net moments too large, a few by over half. A weak moment can be several times too large, and even a large one may not be real."], "caution": "Some of these results are doubtful; see the notes after them.", "structure": {"cell": {"a": 4.015, "c": 39.336}, "sites": [["Mn", "6c", 0, 0, 0.1244], ["Mn", "6c", 0, 0, 0.3751], ["Co", "6c", 0, 0, 0.0625], ["Co", "6c", 0, 0, 0.1869], ["Co", "6c", 0, 0, 0.3125], ["Co", "6c", 0, 0, 0.4381], ["Ga", "3a", 0, 0, 0], ["Ga", "6c", 0, 0, 0.25], ["Ge", "3b", 0, 0, 0.5]], "relaxed_in": "r²SCAN", "starting_structure": "a calculated one from the Materials Project"}, "values": {"magnetic_order": "ferromagnetic", "kind_of_order_is_decided_in_this_method": false, "net_moment_μB_per_formula_unit": 18.07, "magnetisation_T": 1.15, "site_moments_μB": {"Mn1": 3.02, "Mn2": 2.97, "Co1": 0.91, "Co2": 0.88, "Co3": 0.9, "Co4": 0.96, "Ga1": -0.08, "Ga2": -0.08, "Ge": -0.05}, "spin_polarisation_at_fermi_level_percent": 40, "list_of_orders": [{"order": "parallel spins", "energy_meV_per_magnetic_atom": 0}, {"order": "spins opposed in none of the Co1–Mn1 pairs at 2.43 Å, none of the Co4–Mn1 pairs at 2.44 Å, 1/4 of the Co3–Mn2 pairs at 2.46 Å and none of the Co2–Mn1 pairs at 2.47 Å", "energy_meV_per_magnetic_atom": 8.1}, {"order": "spins opposed in none of the Co1–Mn1 pairs at 2.43 Å, none of the Co4–Mn1 pairs at 2.44 Å, none of the Co3–Mn2 pairs at 2.46 Å and 1/4 of the Co2–Mn1 pairs at 2.47 Å", "energy_meV_per_magnetic_atom": 20}, {"order": "spins opposed in all of the Co1–Mn1 pairs at 2.43 Å, none of the Co4–Mn1 pairs at 2.44 Å, none of the Co3–Mn2 pairs at 2.46 Å and none of the Co2–Mn1 pairs at 2.47 Å", "energy_meV_per_magnetic_atom": 30}]}, "ground_state": {"method": "r²SCAN", "program": "dft", "energy_above_hull_meV_per_atom": 1}, "notes_on_the_results": {"notes": ["By their coarse meshes of k-points, the list's energies can be several meV off.", "The magnetic order is undecided, since the lowest states are too close to rank with confidence. One of them has opposed spins and no net moment, and the values are for another.", "This is the lowest state found from 49 collinear starts. The list's distances and energies, per Mn or Co atom, are from rougher runs with fewer k-points, on the structure relaxed from parallel spins. With the two compared states relaxed and with the full k-points, the best other state lies 1.3 meV per Mn or Co atom higher. The best other state turns over less often than the simplest orders do, as with two layers up and two down, or unevenly, as with one spin in four. Against parallel spins, the lowest of the simplest lies at +15.7 meV per Mn or Co atom with the full k-points. The list leaves out further states, from +25 up."]}}